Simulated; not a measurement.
{"formula": "Dy2OS2", "space_group": "P2_1/c", "property": "point defect", "of": {"defect": "interstitial O"}, "method": {"name": "r²SCAN supercell at one k-point, searched from several starting structures in PBEsol, corrected for its size, and set against HSE06's band edges", "program": "VASP 6.6.1, with our DFT code for the band edges and the permittivity, and pydefect 0.10.1 for the correction"}, "notes": ["Charges from +2 to −2 were calculated, in a supercell of 60 atoms whose images lie 9.7 Å apart. There, at one mean-value k-point, away from Γ, VASP relaxed 16 defect structures with PBEsol, and then, with r²SCAN, the best at each charge that the defect held. A relaxation stops, often at its first step in the second functional, once it is predicted to gain under 4 meV more in the first or 8 meV in the second, and that gain is counted. One that runs out of steps may have up to 50 meV left. The size correction (after Kumagai and Oba) uses a static permittivity of 15.8 to 16.8 by axis.", "Aligned by the mean electrostatic potential, HSE06's valence-band top lies 0.41 eV below r²SCAN's, and its conduction-band bottom 0.18 eV above r²SCAN's, whose gap is 2.96 eV with the supercell's settings. The 4f electrons of Dy are held in the core, so any band edge, level or trapping that they would bring is left out. Unless it is said below, a deep level stays put while those edges move, so its depth changes by that edge's shift.", "Only its likeliest places were calculated, so a lower one may have been missed. Only the nearest neighbours are listed, so longer bonds may be left out. HSE06 often makes so wide a gap too narrow, by a few tenths of an eV or, in the widest, by over 2 eV, so levels may lie further from one edge or both than is given, and one just inside the true gap may be missed. The edges' error also passes into the formation energies of charged states, and of those with a shallow or localised carrier.", "The remaining notes are on the crystal's structure and ground state.", "Dy is calculated as trivalent, with its 4f electrons held in the core, so their moment and levels are left out. Its PAW file is pslibrary's, regenerated with an added f projector that was set by agreement with VASP.", "The gap in r²SCAN is usually too narrow, but the 4f levels that are left out, above all Pr's and Tb's, can really lie inside a wide gap, and make the real one narrower still."], "values": {"host_band_gap_eV": 3.54, "stable_charges": [2, 0, -2], "transition_levels": [{"charges": "+2/0", "above_valence_band_eV": 0.45, "below_conduction_band_eV": 3.09}, {"charges": "0/-2", "above_valence_band_eV": 1.7, "below_conduction_band_eV": 1.84}], "formation_energy_with_fermi_level_at_valence_band_top_eV": {"+2": 1.1, "+1": 1.66, "0": 2.0, "-2": 5.4}, "formation_energy_with_fermi_level_in_mid_gap_eV": 1.86, "growth_for_these_energies": {"favours_the_defect": "most", "chemical_potentials_from_elements_at_0_K_eV": {"O": -2.91}, "in_equilibrium_with": ["the phases into which the crystal would decompose, in its place", "solid Dy₂O₂S from the Materials Project", "solid Dy₂S₃ (structure by analogy)", "solid Dy₆S₁₁ (structure by analogy)"]}, "opposite_growth": {"chemical_potentials_from_elements_at_0_K_eV": {"O": -5.49}, "in_equilibrium_with": ["the phases into which the crystal would decompose, in its place", "solid Dy₂O₂S from the Materials Project", "solid Dy₂S₃ (structure by analogy)", "solid Dy₅S₇ from the Materials Project"], "adds_to_formation_energy_eV": 2.58}}, "structure": {"cell": {"a": 8.256, "b": 6.879, "c": 6.849, "beta": 99.44}, "sites": [["Dy", "4e", 0.0763, 0.1434, 0.3218], ["Dy", "4e", 0.3613, 0.5539, 0.2497], ["O", "4e", 0.1166, 0.0871, 0.6498], ["S", "4e", 0.1801, 0.6344, 0.5754], ["S", "4e", 0.4236, 0.2229, 0.4697]], "relaxed_in": "r²SCAN", "starting_structure": "a measured one from the Crystallography Open Database"}, "ground_state": {"method": "r²SCAN", "program": "our DFT code", "energy_above_hull_meV_per_atom": 9, "magnetic_order_without_4f_moments": "none"}, "notes_on_the_results": {"notes": ["The level (+2/0) takes more than one electron at once (negative U), and there the charge +1 lies 0.11 eV higher. The level (0/−2) takes more than one electron at once (negative U), and there the charge −1 lies 0.49 eV higher with its hole self-trapped (and its self-interaction taken out).", "At a charge of −2, it has 3 Dy at 2.13 to 2.23 Å. At a charge of 0, it has 1 S at 1.73 Å, and one S atom has moved 1.0 Å away from it. At a charge of +2, it has 1 S at 1.69 Å, and 2 S atoms have moved 0.6 to 0.7 Å off their sites.", "These energies put the crystal 9 meV per atom above its competing phases of other formulas, which is within the functional's error, so it is taken as level with them, which narrows the chemical potentials' range or fixes them. From its element at 0 K, whatever else that would form, it costs 2.91 eV less.", "The following capture's numbers are only for information, and aren't settled, since one of its two states is never stable. At a charge of −1 the defect can capture an electron from the conduction-band bottom, which frees 2.33 eV. The atoms then move, by 4.4 amu^½ Å in mass-weighted distance, and give 1.11 eV to phonons, so the emission peaks at 1.22 eV. Of that relaxation, 0.20 eV is the correction for the cell's size, mostly for the ions' polarisation beyond it. The motion and its forces are only those within the cell. By the forces that set off that motion, the phonons' mean energy is 43 meV, and so the Huang–Rhys factor is 26. That makes the band 0.52 eV wide at half its height in the cold, and 0.62 eV at 300 K. The two states' parabolas cross 0.33 eV up, which is the classical barrier to capture without light. Any error in HSE06's gap passes into these energies. This capture is at the level (−1/−2), 1.21 eV above the valence-band top and 2.33 eV below the conduction-band bottom. That isn't among the levels above, since the state at a charge of −1 misses being stable by 0.49 eV where it comes nearest. In that state the hole traps itself. 40% of its orbital is on one O, with 25% on one S and 15% on one Dy, up to 4.9 Å away. The O's 3 bonds to Dy, of 2.13 to 2.23 Å, lengthen by between 0.04 and 0.13 Å. The O moves 0.40 Å relative to those neighbours.", "With the Fermi level at the valence-band top, the formation energy is 4.19 eV at a charge of −1. By these runs that charge is never stable.", "O₂ is taken as no richer than at 1000 K and 1 bar, and all else is at 0 K. With the Fermi level less than 0.84 eV below the conduction-band bottom its energy is below zero, so it would form until it had pushed the Fermi level back."], "on_the_method": {"known_error": "This sort of defect wasn't checked systematically, but donors' levels deeper than 0.1 eV were 0.4 eV from measured ones on average, and anion vacancies' 0.6 eV; formation energies were 0.5 eV off for Schottky and Frenkel pairs, nearly all in halides, and a like calculation of neutral oxygen vacancies was 0.8 eV off."}}, "run_times": {"this_property": ["Our DFT code, r²SCAN single point (20 atoms, 30 k-points): 12 s on 4 vCPUs (AMD EPYC).", "Our DFT code, HSE06 single point with band energies (20 atoms, 30 k-points, bands at 1 k-point): 2.5 min on 16 vCPUs (AMD EPYC).", "Our DFT code, r²SCAN single point with band energies (20 atoms, 54 k-points, bands at 4 k-points): 19 s on 4 vCPUs (AMD EPYC).", "Our DFT code, r²SCAN DFPT Γ-point phonons, permittivity and Born charges with their ground state (20 atoms, 30 k-points, 288-point k-mesh for the field's response in a reduced basis): 11 min on 16 vCPUs (AMD EPYC).", "pydefect, finite-size charge corrections, 20 runs: 1 to 6 s each on 4 vCPUs, summing to 56 s.", "Its runs, timed or not, include those on the perfect crystal, and any on an element, but not those behind its hull of competing phases."]}}